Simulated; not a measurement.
{"formula": "C5H8AgBrN2", "space_group": "C2/c", "property": "electric field gradients and quadrupole couplings", "method": {"name": "r²SCAN+rVV10", "program": "dft", "known_error": "In our tests on 74 crystals, 83 quadrupole couplings of various elements lay typically 10% from the measured ones, and within 25% four times in five, though small ones can be far off."}, "notes": ["The gradients are for atoms at rest. Vzz is the tensor's principal value of largest size. A coupling is the size of eQVzz/h, for the isotope's tabulated quadrupole moment Q (Stone, IAEA, INDC(NDS)-0833, 2021). A site's number counts its element's sites in the structure's order.", "Our tests had no ²H, and no ¹⁴N in a molecule. Where water or a CH₃, NH₃ or NH₄ group turns, a measured coupling is an average, and can be far smaller.", "The remaining notes are on the crystal's structure and ground state.", "r²SCAN+rVV10 puts Cu's and Ag's filled d levels too high, so such a compound's gap is typically 0.6 to 1.1 eV too narrow, and can close."], "caution": "Some of these results are doubtful; see the notes after them.", "values": {"sites": {"Ag": {"Vzz_1e21_V_per_m2": -8.33, "asymmetry": 0.29}, "C1": {"Vzz_1e21_V_per_m2": 0.75, "asymmetry": 0.48}, "C2": {"Vzz_1e21_V_per_m2": -1.89, "asymmetry": 0.19}, "C3": {"Vzz_1e21_V_per_m2": -1.74, "asymmetry": 0.13}, "C4": {"Vzz_1e21_V_per_m2": 3.61, "asymmetry": 0.24}, "C5": {"Vzz_1e21_V_per_m2": -2.34, "asymmetry": 0.56}, "N1": {"Vzz_1e21_V_per_m2": -5.52, "asymmetry": 0.35, "isotope": "14N", "quadrupole_coupling_size_MHz": 2.73, "highest_NQR_line_MHz": 2.28}, "N2": {"Vzz_1e21_V_per_m2": -4.57, "asymmetry": 0.12, "isotope": "14N", "quadrupole_coupling_size_MHz": 2.26, "highest_NQR_line_MHz": 1.76}, "H1": {"Vzz_1e21_V_per_m2": 2.76, "asymmetry": 0.03, "isotope": "2H", "quadrupole_coupling_size_MHz": 0.191, "highest_NQR_line_MHz": 0.144}, "H2": {"Vzz_1e21_V_per_m2": 2.81, "asymmetry": 0.03, "isotope": "2H", "quadrupole_coupling_size_MHz": 0.194, "highest_NQR_line_MHz": 0.147}, "H3": {"Vzz_1e21_V_per_m2": 2.82, "asymmetry": 0.11, "isotope": "2H", "quadrupole_coupling_size_MHz": 0.195, "highest_NQR_line_MHz": 0.152}, "H4": {"Vzz_1e21_V_per_m2": 2.82, "asymmetry": 0.02, "isotope": "2H", "quadrupole_coupling_size_MHz": 0.195, "highest_NQR_line_MHz": 0.147}, "H5": {"Vzz_1e21_V_per_m2": 3.01, "asymmetry": 0.08, "isotope": "2H", "quadrupole_coupling_size_MHz": 0.208, "highest_NQR_line_MHz": 0.16}, "H6": {"Vzz_1e21_V_per_m2": 2.7, "asymmetry": 0.07, "isotope": "2H", "quadrupole_coupling_size_MHz": 0.186, "highest_NQR_line_MHz": 0.143}, "H7": {"Vzz_1e21_V_per_m2": 2.93, "asymmetry": 0.09, "isotope": "2H", "quadrupole_coupling_size_MHz": 0.202, "highest_NQR_line_MHz": 0.156}, "H8": {"Vzz_1e21_V_per_m2": 2.66, "asymmetry": 0.07, "isotope": "2H", "quadrupole_coupling_size_MHz": 0.184, "highest_NQR_line_MHz": 0.141}, "Br": {"Vzz_1e21_V_per_m2": -16.3, "asymmetry": 0.96, "Vzz_axis": "at 74° to its shortest bond (to Ag)", "isotope": "79Br", "quadrupole_coupling_size_MHz": 121, "highest_NQR_line_MHz": 69.3}}}, "structure": {"cell": {"a": 14.94, "b": 13.877, "c": 7.617, "beta": 109.16}, "sites": [["Ag", "8f", 0.0502, 0.0763, 0.1184], ["C", "8f", 0.0883, 0.4118, 0.5886], ["C", "8f", 0.1122, 0.233, 0.8749], ["C", "8f", 0.1433, 0.2938, 0.1491], ["C", "8f", 0.175, 0.3596, 0.7143], ["C", "8f", 0.1776, 0.357, 0.0488], ["N", "8f", 0.1026, 0.2165, 0.0388], ["N", "8f", 0.157, 0.3173, 0.8749], ["H", "8f", 0.028, 0.3628, 0.539], ["H", "8f", 0.0685, 0.4718, 0.6609], ["H", "8f", 0.0907, 0.1856, 0.7558], ["H", "8f", 0.1033, 0.4409, 0.468], ["H", "8f", 0.1464, 0.2979, 0.2923], ["H", "8f", 0.196, 0.301, 0.6405], ["H", "8f", 0.2167, 0.4234, 0.0853], ["H", "8f", 0.2356, 0.4078, 0.7667], ["Br", "8f", 0.1442, 0.0681, 0.4984]], "relaxed_in": "r²SCAN+rVV10", "starting_structure": "a measured one from the Crystallography Open Database"}, "ground_state": {"method": "r²SCAN+rVV10", "program": "dft", "energy_above_hull_meV_per_atom": 186, "magnetic_order": "none"}, "notes_on_the_results": {"notes": ["By Löwdin's projections, Br's p orbital along the axis of Vzz holds 1.94 electrons, and the two across it 1.83 each on average. These counts move charge from anions to cations, so they compare only between sites with like neighbours, and to about 0.03 electron. In our tests an imbalance of under 0.2 electron followed the gradient poorly.", "Where the asymmetry is near 1, Vzz's sign and axis say little."]}, "run_times": {"this_property": ["r²SCAN+rVV10 single point with electric field gradients (68 atoms, 60 k-points): 17 s on 16 vCPUs (AMD EPYC).", "r²SCAN+rVV10 single point (68 atoms, 60 k-points): 43 s on 16 vCPUs (AMD EPYC).", "Together these used 16 vCPU-minutes."]}}